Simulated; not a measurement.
{"formula": "BaPdPt2", "space_group": "R-3m", "property": "optical response and colour of a metal", "method": {"name": "r²SCAN", "program": "dft", "known_error": "In our tests on 21 metals, its reflectance near 633 nm missed the measured one by 4 percentage points in the median, but by 19 to 28 in copper, TiN and AuAl₂, and in an earlier test by 38 in VN."}, "notes": ["The spectrum is that of independent particles, without local fields or spin–orbit coupling. The free electrons' damping isn't calculated, but taken as 0.1 eV. The transitions between bands are smeared by 0.1 eV, and their lifetimes, which would smooth peaks and dips, are left out.", "A reflectance is a flat surface's at normal incidence, and the colour is that of its mirror reflection in daylight. They and ε are means over polarisations. The film is free-standing and has that mean ε, and the sunlight is AM1.5G. The sphere is far smaller than the wavelength, and a value for a range is a mean over photon energy. The dip is the lowest clear local minimum from 390 to 750 nm, and its place is only rough.", "The lowest plasmon is taken as the first energy at which ε₁ rises through zero with an ε₂ under 2, or under 5 if that zero is sharp."], "structure": {"cell": {"a": 5.545, "c": 27.383}, "sites": [["Ba", "3a", 0, 0, 0], ["Ba", "6c", 0, 0, 0.1405], ["Pd", "3b", 0, 0, 0.5], ["Pd", "6c", 0, 0, 0.3317], ["Pt", "18h", 0.1668, 0.8332, 0.415]], "relaxed_in": "r²SCAN", "starting_structure": "a guess, made by putting other elements into another crystal's structure, and relaxing or resizing it with learned potentials"}, "values": {"unscreened_plasma_energy_of_free_electrons_eV": 2.7, "least_unscreened_plasma_energy_over_polarisations_eV": 1.44, "polarisation_of_plasmon_and_onset": "across c", "lowest_plasmon_eV": null, "interband_onset_eV": null, "reflectance_percent": {"450 nm": 52, "550 nm": 57, "633 nm": 57, "650 nm": 56}, "permittivity_at_633_nm": {"ε1": 2.4, "ε2": 28}, "dip_in_reflectance": {"wavelength_nm": 720, "reflectance_percent": 51}, "interband_ε2": {"0.5 eV": 62, "0.75 eV": 29, "1 eV": 26, "1.25 eV": 31, "1.5 eV": 20, "2 eV": 27, "3 eV": 12, "5 eV": 6.3}, "colour_CIELAB": {"L*": 80, "a*": 0, "b*": 5, "C*": 5}, "sunlight_absorbed_by_an_opaque_piece_percent": 44, "daylight_through_a_10_nm_film_percent": 21, "width_of_hyperbolic_range_eV": 0.0, "absorption_of_a_small_sphere_in_water_um2_per_um3": {"400 to 700 nm": 16, "700 to 1350 nm": 5.1}, "mean_interband_ε2_from_800_to_2500_nm": 31}, "ground_state": {"method": "r²SCAN", "program": "dft", "energy_above_hull_meV_per_atom": 0, "magnetic_order": "none"}, "notes_on_the_results": {"notes": ["The free electrons' plasma energy is 2.70 eV (3.1 across c and 1.4 along c). The plasmon is given for light polarised across c, where the crystal conducts best. That polarisation's ε₁ first rises through zero at 0.90 eV, but with an ε₂ of 31 that is too damped to count as a plasmon. That polarisation has no plasmon up to 24 eV.", "Up to 8 eV, the mean ε₂ of the transitions between bands has a local peak of 28 at 2.0 eV. For light polarised across c, the ε₂ of the transitions between bands is already over 1 at 0.3 eV, the lowest energy that is looked at, so no onset is given.", "At 633 nm, depending on the polarisation, it reflects 55% across c and 62% along c, a contrast of 7 points.", "The absorption of a small sphere of it in water has no strong, clear peak between 0.5 and 5 eV, but rises to 71 μm² per μm³ by 5 eV. The sphere's plasmon needs ε₁ near −3.5 and a small ε₂.", "From 5.80 eV to 6.83 eV, ε₁ is negative for one polarisation and positive for another, and that is the widest of several such stretches. But to count as hyperbolic it has to be larger in size than ε₂ in both, and no such range is 0.05 eV wide. Within that stretch it comes nearest at 6.17 eV, where ε is −0.56 + 5.0i across c and 0.46 + 4.2i along c."]}, "run_times": {"this_property": ["r²SCAN single point with independent-particle optics (12 atoms, 256 k-points, 227 bands, k·p interpolation between the k-points): 4.9 min on 4 vCPUs (Intel Xeon)."]}}